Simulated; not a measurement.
{"formula": "Sc2CuIn3", "space_group": "Pmm2", "property": "orbital make-up of the electronic states", "method": {"name": "r²SCAN, with Löwdin's projections of the states", "program": "our DFT code", "known_error": "In our tests on 61 crystals, our DFT code and VASP agreed within 0.05 eV on a centre and 1 point on a share nine times in ten, but another choice of orbitals often changes a share by 10 to 60% of itself, and typically moves a centre by 0.1 eV, or by 0.3 for an early metal's d and 0.7 for a metal's p."}, "notes": ["Our DFT code projects the states on free atoms' orbitals, made orthogonal by Löwdin's method, and our own script averages over energy, so counts and shares are approximate.", "A shell's centre is the mean energy of the middle 80% of its filled states, over all its element's atoms, and its marks are the means around their 10% and 90% points. Its count includes its share of the bonds, so a formally empty shell has one too.", "Energies are from the Fermi level, and states are counted down to −12 eV, or −17 for Sc 3d, In 5s and In 5p. A shell may have gaps between its marks, so its centre is a mean and needn't be a level. Weight in a distant band can pull a mark far out, and the centre too.", "Densities of states are of both spins, and are converged to about 5%, except beside narrow peaks and in dips. Those at the Fermi level are averaged over about 0.1 eV, so beside a steep edge they take in its tail.", "The rest of the states lies in shells that aren't named, such as most elements' outer s, or in no orbital, as between the atoms. Most metals' empty p shells aren't projected on, so their neighbours' counts and shares take in part of that weight.", "The d shell of Sc is wide enough to take in part of the neighbours' states, so its weight in the filled states and at the Fermi level can be too high.", "These states are calculated without spin–orbit coupling, which would split In 5p."], "caution": "The crystal's structure or ground state is in some doubt; see the notes after the results.", "structure": {"cell": {"a": 3.314, "b": 4.658, "c": 8.126}, "sites": [["Sc", "1a", 0, 0, 0], ["Sc", "1b", 0, 0.5, 0.4825], ["Cu", "1c", 0.5, 0, 0.3114], ["In", "1c", 0.5, 0, 0.6289], ["In", "1d", 0.5, 0.5, 0.1734], ["In", "1d", 0.5, 0.5, 0.8253]], "relaxed_in": "r²SCAN", "starting_structure": "a calculated one from the Alexandria database"}, "values": {"filled_shells": {"Sc 3d": {"electrons_per_atom": 1.9, "centre_eV": -1.56, "lower_mark_eV": -5.0, "upper_mark_eV": -0.2}, "Cu 3d": {"electrons_per_atom": 9.7, "centre_eV": -3.07, "lower_mark_eV": -3.6, "upper_mark_eV": -2.4}, "In 5s": {"electrons_per_atom": 1.1, "centre_eV": -6.22, "lower_mark_eV": -8.7, "upper_mark_eV": -2.4}, "In 5p": {"electrons_per_atom": 2.5, "centre_eV": -3.0, "lower_mark_eV": -6.9, "upper_mark_eV": -0.8}}, "states_at_the_fermi_level_per_eV_per_atom": 0.56, "mean_states_per_eV_per_atom_in_ranges_from_the_fermi_level": {"−1.5 to 0 eV": 0.51, "−0.3 to 0 eV": 0.64, "0 to 0.3 eV": 0.51, "0 to 1.5 eV": 0.62}, "shares_at_the_fermi_level_percent": {"Sc 3d": 65, "In 5p": 21, "Cu 3d": 3, "In 5s": 2, "the rest": 9}, "states_at_the_fermi_level_per_eV_per_atom_of_its_element": {"Sc 3d": 1.09, "Cu 3d": 0.11, "In 5s": 0.021, "In 5p": 0.24}}, "ground_state": {"method": "r²SCAN", "program": "our DFT code", "energy_above_hull_meV_per_atom": 68, "magnetic_order": "ferromagnetic", "kind_of_order_is_decided_in_this_method": false}, "notes_on_the_results": {"notes": ["Within 1.5 eV of the Fermi level the density of states, per eV and atom and averaged over about 0.1 eV, is highest (0.99) at +1.25 eV. Within 1.5 eV of the Fermi level it is lowest (0.40) at −0.95 eV.", "The remaining notes are on the crystal's structure and ground state.", "The magnetic order is undecided, since the lowest states are too close to rank with confidence. DFT often gives a metal weak moments that the real one lacks, so this one's may not be real."]}, "run_times": {"this_property": ["Our DFT code, r²SCAN single point with density of states, 2 runs (6 atoms, 2,240-point k-mesh for the density of states, spin-polarised): 88 s (440 k-points) and 2.6 min (1,344 k-points) on 16 vCPUs (AMD EPYC)."]}}